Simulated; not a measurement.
{"formula": "Pd3Bi2", "space_group": "Ibam", "property": "relaxed structure and formation energy", "method": {"name": "r²SCAN", "program": "dft", "known_error": "On compounds other than oxides and halides in our tests, it missed measured formation enthalpies by 0.06 eV per atom and volumes by 1.6% on average. Its competing phases and elements may have used any of our builds. Put on one zero, their energies agreed within 0.13 meV per atom in nine of ten, but about one magnetic run in fifty ended in another state."}, "notes": ["A learned potential took the relaxation's first steps, and DFT finished it. No distortion of lower symmetry was looked for, except any that an order of spins or orbitals brings, so the crystal may be unstable against one.", "The hull is built from a list of measured and predicted phases of these elements, in the same method. Most of those were relaxed by a learned potential and then loosely by DFT, which in a few left the potential's cell as it was.", "In our tests the cohesive energies of 22 transition metals missed by 0.4 eV per atom on average, and a compound carries its elements' errors in proportion.", "Without spin–orbit coupling, which lowers free atoms of Tl, Pb, Bi and Po, the cohesive energy is too high.", "The states at the Fermi level are averaged over about 0.1 eV.", "A label such as Pd1 counts that element's sites, in the structure's order.", "The formation energy is relative to fcc Pd (ferromagnetic in r²SCAN, unlike the real metal; the moments lower that metal by about 10 meV per Pd atom) and rhombohedral Bi.", "Our list of phases has no other structure of this formula, so none was compared."], "caution": "Some of these results are doubtful; see the notes after them.", "values": {"formation_energy_eV_per_atom": -0.262, "energy_above_hull_meV_per_atom": 17, "cohesive_energy_eV_per_atom": 3.63, "band_gap_eV": 0.0, "states_at_fermi_level_per_eV_per_atom": 0.35, "unenhanced_sommerfeld_coefficient_mJ_per_K2_per_mol_of_atoms": 0.84, "density_g_per_cm3": 11.87, "volume_Å3_per_atom": 20.63, "magnetic_order": "none", "formation_energy_with_spin_orbit_eV_per_atom": -0.206, "band_gap_with_spin_orbit_eV": 0.0, "states_at_fermi_level_with_spin_orbit_per_eV_per_atom": 0.34, "dimensions_of_bonding": 3, "is_polar": false, "nearest_neighbours_Å": {"Pd–Pd": 2.72, "Pd–Bi": 2.74}, "neighbours": {"Pd1": "6 Pd (2 at 2.72 and 4 at 2.96 Å) and 4 Bi at 2.76 Å", "Pd2": "5 Bi (1 at 2.74, 3 at 2.90 and 1 at 2.96 Å) and 5 Pd (1 at 2.91, 2 at 2.96 and 2 at 3.32 Å)", "Bi": "7 Pd at 2.74 to 2.96 Å"}, "shortest_distances_of_other_pairs_Å": {"Bi–Bi": 3.47}, "lowest_mixture_of_other_formulas": [{"formula": "PdBi", "space_group": "P6_3/mmc", "share_of_atoms": 0.533, "formation_energy_eV_per_atom": -0.298, "structure_is_from": "the Materials Project"}, {"formula": "Pd5Bi2", "space_group": "C2/m", "share_of_atoms": 0.467, "formation_energy_eV_per_atom": -0.256, "structure_is_from": "the Materials Project"}], "energy_above_that_mixture_meV_per_atom": 17}, "structure": {"cell": {"a": 6.678, "b": 11.363, "c": 5.437}, "sites": [["Pd", "4a", 0, 0, 0.25], ["Pd", "8j", 0.1423, 0.4032, 0], ["Bi", "8j", 0.2444, 0.1552, 0]], "relaxed_in": "r²SCAN", "before_relaxation": {"source": "a calculated one from the Alexandria database", "space_group": "Ibam", "cell": {"a": 6.709, "b": 11.51, "c": 5.471}, "sites": [["Pd", "4a", 0, 0, 0.25], ["Pd", "8j", 0.143, 0.4042, 0], ["Bi", "8j", 0.2445, 0.1563, 0]]}}, "notes_on_the_results": {"notes": ["The values with spin–orbit coupling rest on a further run, with no atom moved. All the others leave it out. In our tests on four compounds of Pb, formation energies lay 0.12 eV per atom below measured enthalpies on average without the coupling, and 0.03 below with it. The coupling's change in the states at the Fermi level is only rough, above all near a band's edge, since its tetrahedra aren't corrected for the bands' curvature.", "In a separate calculation of its elastic constants at 0 K, a strain lowered the structure's energy, so it came out mechanically unstable. These values are for it undistorted.", "The relaxed crystal is itself among the listed phases, one from Alexandria.", "No lower state came from starting with parallel spins."]}, "run_times": {"relaxation_and_ground_state": ["The learned potential PET-MAD, first guess at the structure, which DFT may not use (10 atoms): 19 s on 4 vCPUs (Intel Xeon).", "r²SCAN single point, 5 runs (10 atoms): from 13 s (48 k-points, spin-polarised) to 32 s (480 k-points) on 4 vCPUs (AMD EPYC), summing to 94 s.", "r²SCAN relaxation, 2 runs (10 atoms): 12 s (240 k-points, 5 steps) and 15 s (480 k-points, 4 steps) on 16 vCPUs (AMD EPYC).", "r²SCAN single point with band energies (10 atoms, 240 k-points, bands at 181 k-points): 22 s on 16 vCPUs (AMD EPYC).", "r²SCAN single point with density of states (10 atoms, 135 k-points, 1,080-point k-mesh for the density of states): 12 s on 16 vCPUs (AMD EPYC).", "r²SCAN+SOC single point with density of states (10 atoms, 135 k-points, 1,080-point k-mesh for the density of states): 39 s on 16 vCPUs (AMD EPYC).", "Together these used 34 vCPU-minutes."]}}